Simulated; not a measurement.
{"material": "amorphous Ta₆₅Zr₂₇Si₈ oxide", "family": "amorphous high-κ oxides", "design": {"base": "Ta", "second": "Zr", "second_percent": 27, "third": "Si", "third_percent": 8, "fourth": null, "fourth_percent": 0, "nitrogen": 0}, "nominal_atomic_percent": {"O": 69.92, "Si": 2.41, "Ta": 19.55, "Zr": 8.12}, "method": "The learned potential PET-MAD-S 1.6 cooled 6 melts of about 102 atoms (starting temperature 4100 to 4500 K) at 91 to 99 K/ps, with its pressure corrected to DFT's, to 45% of their starting temperature, and then to 300 K in a few ps. r²SCAN+rVV10 then relaxed each glass's atoms and volume at 0 K. Springs kept the hot anions from pairing. So fast a quench leaves more disorder than a real glass has, and the composition may really crystallise or unmix. VASP then calculated the cells in r²SCAN+rVV10 at one k-point, without spin. A cell counts as relaxed if no force is over 0.15 eV/Å. A learned potential proposes how the ions follow a strain or a field, and directions in which it slides are pinned. That can leave one cell's modulus a fifth too high. The moduli are Voigt's averages, an upper bound. Neighbours are counted within 1.32 times the cation's usual distance to its three nearest anions, and their means are over the cations. The mean bond length averages each kind of bond's median. The formation energy is from the elements' crystals and molecules, whose runs had their own cutoff and k-meshes, with no correction. The electrons' responses are plain r²SCAN's. The spectrum is of independent electrons on a finer mesh, with the empty bands raised by HSE06's shift. Tauc's line is fitted where α is 30,000 to 200,000 per cm, and no gap is given where it ends well below the cells' lowest transitions. The index is at 633 nm, from ε∞ in a finite field, with that spectrum's dispersion.", "check_against_measurements": {"summary": "Against measurements on dense films and bulk glasses of oxides and oxynitrides, this method's mean error, and its root-mean-square error in a change, were: density 1% low and 5% (45 cases); Young's modulus 18% low and 21% (29 cases); index 1% high and 3% (34 cases); dielectric constant κ 3% low and 37% (76 cases); Tauc gap 13% low and 23% (31 cases, and 1 with no value). Over amorphous materials of all sorts, they were 1% high and 2% for 50 bond lengths, and 1% high and 13% for 53 coordination numbers. No formation energy or thermal conductivity was compared.", "properties": {"density": {"bar": "met", "least_change_taken_as_resolved": "12%"}, "Young's modulus": {"bar": "missed, with an error in a change of 21% (23% among films), against a bar of 11% and 64% for predicting no change", "least_change_taken_as_resolved": "26%"}, "refractive index": {"bar": "missed, with an error in a change of 4.1% among films, against a bar of 3.5% and 19% for predicting no change", "least_change_taken_as_resolved": "7%"}, "dielectric constant κ": {"bar": "missed, with an error in a change of 37% (45% among films), against a bar of 15% and 90% for predicting no change", "least_change_taken_as_resolved": "57%"}, "Tauc gap": {"bar": "missed, with an error in a change of 23%, against a bar of 9% and 39% for predicting no change", "least_change_taken_as_resolved": "26%"}, "mean bond length": {"bar": "missed, with an error in a change of 2.7% among films, against a bar of 2% and 22% for predicting no change", "least_change_taken_as_resolved": "4%"}, "mean coordination number": {"bar": "missed, with an error in a change of 13% (15% among films), against a bar of 10% and 69% for predicting no change", "least_change_taken_as_resolved": "17%"}}}, "density_g_per_cm3": {"mean": 6.805, "standard_error": 0.119, "cells": 6}, "youngs_modulus_gpa": {"mean": 98.736, "standard_error": 6.896, "cells": 6}, "refractive_index": {"mean": 2.088, "standard_error": 0.027, "cells": 4}, "static_dielectric_constant": {"mean": 18.022, "standard_error": 1.385, "cells": 4}, "tauc_gap_ev": {"mean": 4.715, "standard_error": 0.061, "cells": 4}, "mean_coordination": {"mean": 5.761, "standard_error": 0.095, "cells": 6}, "mean_bond_length_angstrom": {"mean": 1.993, "standard_error": 0.009, "cells": 6}, "formation_energy_ev_per_atom": {"mean": -3.158, "standard_error": 0.01, "cells": 6}, "reuss_lower_bound_on_youngs_modulus_gpa": 84.9, "neighbours": {"O": {"Si": {"number": 0.14, "median_distance_angstrom": 1.623}, "Ta": {"number": 1.6, "median_distance_angstrom": 1.965}, "Zr": {"number": 0.736, "median_distance_angstrom": 2.123}}, "Si": {"O": {"number": 4.0, "median_distance_angstrom": 1.623}}, "Ta": {"O": {"number": 5.708, "median_distance_angstrom": 1.965}}, "Zr": {"O": {"number": 6.429, "median_distance_angstrom": 2.123}}}, "spectrum": {"note": "Near and below the gap it includes the defect states that so fast a quench leaves.", "photon_energy_ev": [3.7, 4.2, 4.7, 5.2, 5.7, 6.2, 6.7, 7.2, 7.7], "epsilon_2": [0.0, 0.0, 0.021, 0.537, 1.954, 3.767, 5.104, 5.364, 5.103]}, "notes_on_the_results": {"remarks": ["HSE06's highest filled and lowest empty levels at Γ, which may be a defect's, lie 4.64, 4.47, 4.78, 4.96 eV apart in the cells. It puts the six levels on each side of the gap 1.08 eV further apart, on average, than r²SCAN does.", "Tauc's line is fitted to the cells' mean r²SCAN spectrum of independent electrons, raised by that much, where α is 30,000 to 200,000 cm⁻¹. α first reaches 10,000 cm⁻¹ at 4.90 eV and 100,000 cm⁻¹ at 5.40 eV.", "The cells' own indices are 2.114, 2.102, 2.127, 2.005, and those cells' mean density is 6.767 g/cm³."]}, "run_times": ["melt and quench on the learned potential PET-MAD-S 1.6 (with VASP's single points, to correct its pressure), 6 runs (100 to 103 atoms): 6,705 to 8,490 s each on 4 vCPUs (AMD EPYC, Intel Xeon).", "r²SCAN+rVV10 relaxation in VASP, 6 runs (100 to 103 atoms): 458 to 1,474 s each on 16 vCPUs (AMD EPYC, Intel Xeon).", "r²SCAN response to a field in VASP, 4 runs (100 to 103 atoms): 1,286 to 2,913 s each on 16 vCPUs (AMD EPYC, Intel Xeon).", "r²SCAN+rVV10 force constants in VASP, 4 runs (100 to 103 atoms): 484 to 1,013 s each on 16 vCPUs (AMD EPYC, Intel Xeon).", "r²SCAN+rVV10 elastic constants in VASP, 6 runs (100 to 103 atoms): 869 to 1,639 s each on 16 vCPUs (AMD EPYC, Intel Xeon).", "HSE06 levels in VASP, 4 runs (100 to 103 atoms): 183 to 316 s each on 16 vCPUs (AMD EPYC, Intel Xeon).", "r²SCAN optical spectrum in VASP, 4 runs (100 to 103 atoms): 562 to 920 s each on 16 vCPUs (AMD EPYC, Intel Xeon)."]}